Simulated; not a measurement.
{"formula": "Cs2UNp2Te6", "space_group": "C2/m", "property": "band gap", "method": {"name": "HSE06, without phonons or spin–orbit coupling", "program": "dft", "known_error": "We have no test on such magnets, and in our tests on four magnetic dioxides of actinides HSE06 missed the measured gap by 0.3 eV on average."}, "notes": ["The least direct gap is taken within one spin.", "HSE06 with spin–orbit coupling isn't set up here for magnets.", "Spin–orbit coupling, which is left out, splits a partly filled f shell, and may change this gap markedly.", "Coordinates of k are in the reciprocal axes of the conventional cell.", "The remaining notes are on the crystal's structure and ground state.", "A partly filled 5f shell has several states in r²SCAN, and a calculation can end in one that is up to 0.1 eV per atom above the lowest, with another gap and another ranking of the magnetic orders. In our tests, r²SCAN's volumes for metals with moments on uranium, plutonium or americium ran from 6% too small to 15% too large.", "The ground state's moments on uranium and neptunium are the spins alone, without the orbital moments that spin–orbit coupling brings. The real moments on uranium and neptunium, and their order, may be quite different, and in many such metals they vanish.", "DFT can miss strong correlation in the 5f bands of uranium and neptunium, so the real states at the Fermi level may be quite different.", "r²SCAN+rVV10 can give a metal moments that are too large, or that the real one lacks, and can choose the wrong order."], "caution": "The crystal's structure or ground state is in some doubt; see the notes after the results.", "values": {"band_gap_eV": 1.25, "gap_type": "indirect", "valence_top_at": "Γ", "conduction_bottom_at": "zone-boundary point k = (0.5, 0.5, −0.5)", "least_direct_gap_eV": 1.51, "least_direct_gap_at": "zone-boundary point k = (0.5, 0.5, −0.5)", "band_gap_with_spin_orbit_eV": null}, "structure": {"cell": {"a": 7.855, "b": 13.46, "c": 9.389, "beta": 106.19}, "sites": [["Cs", "4g", 0, 0.1696, 0], ["U", "2c", 0, 0, 0.5], ["Np", "4h", 0, 0.3337, 0.5], ["Te", "4i", 0.2651, 0, 0.3066], ["Te", "8j", 0.2292, 0.1622, 0.6922]], "relaxed_in": "r²SCAN+rVV10", "starting_structure": "a calculated one from the Alexandria database"}, "ground_state": {"method": "r²SCAN+rVV10", "program": "dft", "energy_above_hull_meV_per_atom": null, "band_gap_eV": 0.0, "band_gap_with_spin_orbit_eV": 0.0, "magnetic_order": "ferromagnetic", "kind_of_order_is_decided_in_this_method": false}, "notes_on_the_results": {"notes": ["Both edges belong to the majority spin.", "The structure was relaxed as a metal's, since r²SCAN+rVV10 leaves it no gap.", "The remaining notes are on the crystal's structure and ground state.", "The magnetic order is undecided, since an order that lay near or below parallel spins in rougher runs has no final run on this structure.", "The gap depends on the magnetic order: on the k-points of the final runs in r²SCAN+rVV10, an order with opposed spins at +15.2 meV per U or Np atom has a gap of about 0.4 eV, where the given order has none.", "The ground state's bands, in r²SCAN+rVV10, touch or overlap only slightly, and that functional can close a real gap."]}, "run_times": {"this_property": ["HSE06 single point with band energies, 2 runs (11 atoms, 3×3×3 k-mesh, bands at 12 k-points, spin-polarised): 45 min to 1.7 h each on 32 vCPUs (Intel Xeon).", "PBEsol+U single point, 2 runs (11 atoms, 8 k-points, spin-polarised): 46 s to 7.8 min each on 4 vCPUs (Intel Xeon).", "PBEsol+U search for the lowest filling of the orbitals (11 atoms, 8 k-points, spin-polarised, light settings): 5.8 min on 4 vCPUs (Intel Xeon).", "Together these used 78 vCPU-hours."]}}